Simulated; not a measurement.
{"series": "Guests in place of Ni at the coincidence interface of NiAl(110) with Ru(0001)", "what_changes": "the guest", "about": "These values are gathered from the members' own records, and the series may have further members that aren't given here. A pair of members is compared in the methods that have both. The methods disagree on it if two put it in opposite orders, each by more than any stated margin, and it's otherwise too close to tell if one is within that margin. Signs are counted likewise. A percentage is null where the mean size is within the margin. Agreement between methods doesn't show that they're right.", "quantities": [{"quantity": "segregation energy, in eV: the guest's lowest form at the interface less its lowest in the bulk, so negative where it's bound", "methods_and_checks": [{"for": ["Al in place of Ni", "Si in place of Ni", "P in place of Ni", "S in place of Ni", "Cl in place of Ni", "Ti in place of Ni", "Cu in place of Ni", "Ru in place of Ni"], "about": "r²SCAN relaxations, from a learned potential's search, with the other methods as single points on those structures, scaled to their own lattices. They're at 0 K, with one guest in a small periodic cell. A guest is kept to its named sort of site, in the bulk too, though it may prefer another. In our tests on 6 cases at interfaces, twice the area moved the lowest segregation energy by 0.04 eV on average (8% of the mean size, and at most 0.11 eV), and the change in the work of separation by 0.07 eV on average (8% of the mean size, and at most 0.18 eV). Harder searches on other potentials found a form over 0.05 eV lower, in the bulk or at the interface, in none of 20 random cases, and on the faces in 4 of 20. None of those tests had a compound wire or SiO2. Too few measurements could be compared to pass or fail our segregation energies at interfaces. Against the only one, a loosely measured enthalpy at Al's interface with Al₂O₃, r²SCAN bound the guest too weakly, by 57% of the measured size."}, {"for": ["Mn in place of Ni"], "about": "r²SCAN relaxations, from a learned potential's search, with the other methods as single points on those structures, scaled to their own lattices. They're at 0 K, with one guest in a small periodic cell. A guest is kept to its named sort of site, in the bulk too, though it may prefer another. In our tests on 6 cases at interfaces, twice the area moved the lowest segregation energy by 0.04 eV on average (8% of the mean size, and at most 0.11 eV), and the change in the work of separation by 0.07 eV on average (8% of the mean size, and at most 0.18 eV). Harder searches on other potentials found a form over 0.05 eV lower, in the bulk or at the interface, in none of 20 random cases, and on the faces in 4 of 20. None of those tests had a compound wire or SiO2. Too few measurements could be compared to pass or fail our segregation energies at interfaces. Against the only one, a loosely measured enthalpy at Al's interface with Al₂O₃, r²SCAN bound the guest too weakly, by 57% of the measured size."}, {"for": ["Mo in place of Ni", "W in place of Ni"], "about": "r²SCAN relaxations, from a learned potential's search, with the other methods as single points on those structures, scaled to their own lattices. They're at 0 K, with one guest in a small periodic cell. A guest is kept to its named sort of site, in the bulk too, though it may prefer another. In our tests on 6 cases at interfaces, twice the area moved the lowest segregation energy by 0.04 eV on average (8% of the mean size, and at most 0.11 eV), and the change in the work of separation by 0.07 eV on average (8% of the mean size, and at most 0.18 eV). Harder searches on other potentials found a form over 0.05 eV lower, in the bulk or at the interface, in none of 20 random cases, and on the faces in 4 of 20. None of those tests had a compound wire or SiO2. The perfect crystal's energy, from which a segregation energy counts, is corrected to a cell of 432 sites, by r²SCAN's change there, in every method. Too few measurements could be compared to pass or fail our segregation energies at interfaces. Against the only one, a loosely measured enthalpy at Al's interface with Al₂O₃, r²SCAN bound the guest too weakly, by 57% of the measured size."}], "members": [{"member": "Al in place of Ni", "r²SCAN": -1.45, "PBEsol": -1.45, "RPBE": -1.41}, {"member": "Si in place of Ni", "r²SCAN": -1.97, "PBEsol": -1.91, "RPBE": -1.85}, {"member": "P in place of Ni", "r²SCAN": -2.21, "PBEsol": -2.11, "RPBE": -2.03}, {"member": "S in place of Ni", "r²SCAN": -1.94, "PBEsol": -1.86, "RPBE": -1.74}, {"member": "Cl in place of Ni", "r²SCAN": -1.84, "PBEsol": -1.68, "RPBE": -1.6}, {"member": "Ti in place of Ni", "r²SCAN": -1.96, "PBEsol": -1.85, "RPBE": -1.73}, {"member": "Mn in place of Ni", "r²SCAN": -0.85, "PBEsol": -0.58, "RPBE": -0.66}, {"member": "Cu in place of Ni", "r²SCAN": -0.36, "PBEsol": -0.36, "RPBE": -0.35}, {"member": "Mo in place of Ni", "r²SCAN": -0.71, "PBEsol": -0.69, "RPBE": -0.59}, {"member": "Ru in place of Ni", "r²SCAN": -0.12, "PBEsol": -0.11, "RPBE": -0.11}, {"member": "W in place of Ni", "r²SCAN": -0.95, "PBEsol": -0.93, "RPBE": -0.83}], "agreement": {"margin": 0.05, "PBEsol against r²SCAN": {"on_each_member's_sign": {"agree": 11, "disagree": 0}, "on_each_pair's_order": {"agree": 51, "disagree": 1, "too_close_to_tell": 3}, "mean_difference": 0.0755, "mean_absolute_difference_as_percent_of_the_mean_size": 5.8, "mean_absolute_difference_in_changes_between_members_as_percent_of_their_mean_size": 10.6}, "RPBE against r²SCAN": {"on_each_member's_sign": {"agree": 11, "disagree": 0}, "on_each_pair's_order": {"agree": 52, "disagree": 0, "too_close_to_tell": 3}, "mean_difference": 0.133, "mean_absolute_difference_as_percent_of_the_mean_size": 10.2, "mean_absolute_difference_in_changes_between_members_as_percent_of_their_mean_size": 11.4}}}, {"quantity": "change in the ideal work of separation, in eV for each guest, when the interface is parted into two free faces, with the guest on the face of the wire", "methods_and_checks": [{"for": ["Al in place of Ni", "Si in place of Ni", "P in place of Ni", "S in place of Ni", "Cl in place of Ni", "Ti in place of Ni", "Cu in place of Ni", "Mo in place of Ni", "Ru in place of Ni", "W in place of Ni"], "about": "r²SCAN relaxations, from a learned potential's search, with the other methods as single points on those structures, scaled to their own lattices. They're at 0 K, with one guest in a small periodic cell. A guest is kept to its named sort of site, in the bulk too, though it may prefer another. In our tests on 6 cases at interfaces, twice the area moved the lowest segregation energy by 0.04 eV on average (8% of the mean size, and at most 0.11 eV), and the change in the work of separation by 0.07 eV on average (8% of the mean size, and at most 0.18 eV). Harder searches on other potentials found a form over 0.05 eV lower, in the bulk or at the interface, in none of 20 random cases, and on the faces in 4 of 20. None of those tests had a compound wire or SiO2. This sort missed its lab check, of the sign of a guest's effect on adhesion. With the guest in the lowest form that counted on either face, r²SCAN (in some cases r²SCAN+rVV10) had the right sign in 12 of 13 cases where it lowers a measured adhesion, and in 6 of 11 where it raises one (3 of 11 before we found values on oxides' faces unsound, and stopped counting them). With the guest kept on the wire's face those were 9 of 13 and 9 of 11. Most of the measurements are loose, and a bare face can be far more reactive than a real one."}, {"for": ["Mn in place of Ni"], "about": "r²SCAN relaxations, from a learned potential's search, with the other methods as single points on those structures, scaled to their own lattices. They're at 0 K, with one guest in a small periodic cell. A guest is kept to its named sort of site, in the bulk too, though it may prefer another. In our tests on 6 cases at interfaces, twice the area moved the lowest segregation energy by 0.04 eV on average (8% of the mean size, and at most 0.11 eV), and the change in the work of separation by 0.07 eV on average (8% of the mean size, and at most 0.18 eV). Harder searches on other potentials found a form over 0.05 eV lower, in the bulk or at the interface, in none of 20 random cases, and on the faces in 4 of 20. None of those tests had a compound wire or SiO2. This sort missed its lab check, of the sign of a guest's effect on adhesion. With the guest in the lowest form that counted on either face, r²SCAN (in some cases r²SCAN+rVV10) had the right sign in 12 of 13 cases where it lowers a measured adhesion, and in 6 of 11 where it raises one (3 of 11 before we found values on oxides' faces unsound, and stopped counting them). With the guest kept on the wire's face those were 9 of 13 and 9 of 11. Most of the measurements are loose, and a bare face can be far more reactive than a real one."}], "members": [{"member": "Al in place of Ni", "note": "The clean NiAl parts more easily within itself, so this isn't where the joint would break, and its own atoms may also gain by staying on the other face.", "r²SCAN": 0.24, "PBEsol": 0.21, "RPBE": 0.32}, {"member": "Si in place of Ni", "note": "The clean NiAl parts more easily within itself, so this isn't where the joint would break, and its own atoms may also gain by staying on the other face.", "r²SCAN": 0.56, "PBEsol": 0.58, "RPBE": 0.63}, {"member": "P in place of Ni", "note": "The clean NiAl parts more easily within itself, so this isn't where the joint would break, and its own atoms may also gain by staying on the other face.", "r²SCAN": 0.18, "PBEsol": 0.38, "RPBE": 0.3}, {"member": "S in place of Ni", "note": "The clean NiAl parts more easily within itself, so this isn't where the joint would break, and its own atoms may also gain by staying on the other face.", "r²SCAN": -1.59, "PBEsol": -1.16, "RPBE": -1.33}, {"member": "Cl in place of Ni", "note": "The clean NiAl parts more easily within itself, so this isn't where the joint would break, and its own atoms may also gain by staying on the other face.", "r²SCAN": -3.15, "PBEsol": -2.66, "RPBE": -2.83}, {"member": "Ti in place of Ni", "note": "The clean NiAl parts more easily within itself, so this isn't where the joint would break, and its own atoms may also gain by staying on the other face.", "r²SCAN": 0.96, "PBEsol": 1.0, "RPBE": 0.96}, {"member": "Mn in place of Ni", "note": "The clean NiAl parts more easily within itself, so this isn't where the joint would break, and its own atoms may also gain by staying on the other face.", "r²SCAN": 0.23, "PBEsol": 0.47, "RPBE": 0.35}, {"member": "Cu in place of Ni", "note": "The clean NiAl parts more easily within itself, so this isn't where the joint would break, and its own atoms may also gain by staying on the other face.", "r²SCAN": -0.02, "PBEsol": -0.02, "RPBE": -0.02}, {"member": "Mo in place of Ni", "note": "The clean NiAl parts more easily within itself, so this isn't where the joint would break, and its own atoms may also gain by staying on the other face.", "r²SCAN": 0.59, "PBEsol": 0.67, "RPBE": 0.62}, {"member": "Ru in place of Ni", "note": "The clean NiAl parts more easily within itself, so this isn't where the joint would break, and its own atoms may also gain by staying on the other face.", "r²SCAN": 0.16, "PBEsol": 0.16, "RPBE": 0.17}, {"member": "W in place of Ni", "note": "The clean NiAl parts more easily within itself, so this isn't where the joint would break, and its own atoms may also gain by staying on the other face.", "r²SCAN": 0.85, "PBEsol": 0.89, "RPBE": 0.85}], "agreement": {"margin": 0.05, "PBEsol against r²SCAN": {"on_each_member's_sign": {"agree": 10, "disagree": 0, "too_close_to_tell": 1}, "on_each_pair's_order": {"agree": 49, "disagree": 1, "too_close_to_tell": 5}, "mean_difference": 0.137, "mean_absolute_difference_as_percent_of_the_mean_size": 18.4, "mean_absolute_difference_in_changes_between_members_as_percent_of_their_mean_size": 16.5}, "RPBE against r²SCAN": {"on_each_member's_sign": {"agree": 10, "disagree": 0, "too_close_to_tell": 1}, "on_each_pair's_order": {"agree": 50, "disagree": 0, "too_close_to_tell": 5}, "mean_difference": 0.0918, "mean_absolute_difference_as_percent_of_the_mean_size": 11.8, "mean_absolute_difference_in_changes_between_members_as_percent_of_their_mean_size": 9.9}}}, {"quantity": "change in the ideal work of separation, in eV for each guest, when the interface is parted into two free faces, with the guest on the face of the other material", "methods_and_checks": [{"for": ["Al in place of Ni", "Si in place of Ni", "P in place of Ni", "S in place of Ni", "Cl in place of Ni", "Ti in place of Ni", "Cu in place of Ni", "Mo in place of Ni", "W in place of Ni"], "about": "r²SCAN relaxations, from a learned potential's search, with the other methods as single points on those structures, scaled to their own lattices. They're at 0 K, with one guest in a small periodic cell. A guest is kept to its named sort of site, in the bulk too, though it may prefer another. In our tests on 6 cases at interfaces, twice the area moved the lowest segregation energy by 0.04 eV on average (8% of the mean size, and at most 0.11 eV), and the change in the work of separation by 0.07 eV on average (8% of the mean size, and at most 0.18 eV). Harder searches on other potentials found a form over 0.05 eV lower, in the bulk or at the interface, in none of 20 random cases, and on the faces in 4 of 20. None of those tests had a compound wire or SiO2. This sort missed its lab check, of the sign of a guest's effect on adhesion. With the guest in the lowest form that counted on either face, r²SCAN (in some cases r²SCAN+rVV10) had the right sign in 12 of 13 cases where it lowers a measured adhesion, and in 6 of 11 where it raises one (3 of 11 before we found values on oxides' faces unsound, and stopped counting them). With the guest kept on the wire's face those were 9 of 13 and 9 of 11. Most of the measurements are loose, and a bare face can be far more reactive than a real one."}, {"for": ["Mn in place of Ni"], "about": "r²SCAN relaxations, from a learned potential's search, with the other methods as single points on those structures, scaled to their own lattices. They're at 0 K, with one guest in a small periodic cell. A guest is kept to its named sort of site, in the bulk too, though it may prefer another. In our tests on 6 cases at interfaces, twice the area moved the lowest segregation energy by 0.04 eV on average (8% of the mean size, and at most 0.11 eV), and the change in the work of separation by 0.07 eV on average (8% of the mean size, and at most 0.18 eV). Harder searches on other potentials found a form over 0.05 eV lower, in the bulk or at the interface, in none of 20 random cases, and on the faces in 4 of 20. None of those tests had a compound wire or SiO2. This sort missed its lab check, of the sign of a guest's effect on adhesion. With the guest in the lowest form that counted on either face, r²SCAN (in some cases r²SCAN+rVV10) had the right sign in 12 of 13 cases where it lowers a measured adhesion, and in 6 of 11 where it raises one (3 of 11 before we found values on oxides' faces unsound, and stopped counting them). With the guest kept on the wire's face those were 9 of 13 and 9 of 11. Most of the measurements are loose, and a bare face can be far more reactive than a real one."}], "members": [{"member": "Al in place of Ni", "note": "The clean NiAl parts more easily within itself, so this isn't where the joint would break, and its own atoms may also gain by staying on the other face.", "r²SCAN": 0.46, "PBEsol": 0.37, "RPBE": 0.54}, {"member": "Si in place of Ni", "note": "The clean NiAl parts more easily within itself, so this isn't where the joint would break, and its own atoms may also gain by staying on the other face.", "r²SCAN": 0.07, "PBEsol": 0.15, "RPBE": 0.16}, {"member": "P in place of Ni", "note": "The clean NiAl parts more easily within itself, so this isn't where the joint would break, and its own atoms may also gain by staying on the other face.", "r²SCAN": -1.02, "PBEsol": -0.78, "RPBE": -0.84}, {"member": "S in place of Ni", "note": "The clean NiAl parts more easily within itself, so this isn't where the joint would break, and its own atoms may also gain by staying on the other face.", "r²SCAN": -2.24, "PBEsol": -1.95, "RPBE": -1.99}, {"member": "Cl in place of Ni", "note": "The clean NiAl parts more easily within itself, so this isn't where the joint would break, and its own atoms may also gain by staying on the other face.", "r²SCAN": -3.17, "PBEsol": -2.79, "RPBE": -2.79}, {"member": "Ti in place of Ni", "note": "The clean NiAl parts more easily within itself, so this isn't where the joint would break, and its own atoms may also gain by staying on the other face.", "r²SCAN": 0.43, "PBEsol": 0.37, "RPBE": 0.51}, {"member": "Mn in place of Ni", "note": "The clean NiAl parts more easily within itself, so this isn't where the joint would break, and its own atoms may also gain by staying on the other face.", "r²SCAN": 0.69, "PBEsol": 1.09, "RPBE": 0.9}, {"member": "Cu in place of Ni", "note": "The clean NiAl parts more easily within itself, so this isn't where the joint would break, and its own atoms may also gain by staying on the other face.", "r²SCAN": 1.28, "PBEsol": 1.24, "RPBE": 1.04}, {"member": "Mo in place of Ni", "note": "The clean NiAl parts more easily within itself, so this isn't where the joint would break, and its own atoms may also gain by staying on the other face.", "r²SCAN": 1.07, "PBEsol": 1.15, "RPBE": 1.09}, {"member": "W in place of Ni", "note": "The clean NiAl parts more easily within itself, so this isn't where the joint would break, and its own atoms may also gain by staying on the other face.", "r²SCAN": 1.16, "PBEsol": 1.2, "RPBE": 1.15}], "agreement": {"margin": 0.05, "PBEsol against r²SCAN": {"on_each_member's_sign": {"agree": 10, "disagree": 0}, "on_each_pair's_order": {"agree": 42, "disagree": 0, "too_close_to_tell": 3}, "mean_difference": 0.132, "mean_absolute_difference_as_percent_of_the_mean_size": 14.7, "mean_absolute_difference_in_changes_between_members_as_percent_of_their_mean_size": 12.8}, "RPBE against r²SCAN": {"on_each_member's_sign": {"agree": 10, "disagree": 0}, "on_each_pair's_order": {"agree": 42, "disagree": 1, "too_close_to_tell": 2}, "mean_difference": 0.104, "mean_absolute_difference_as_percent_of_the_mean_size": 13.3, "mean_absolute_difference_in_changes_between_members_as_percent_of_their_mean_size": 11.4}}}]}